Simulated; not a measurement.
{"formula": "Cs3In2P3", "space_group": "P2_1/m", "property": "relaxed structure and formation energy", "method": {"name": "r²SCAN+rVV10", "program": "dft"}, "notes": ["A learned potential took the relaxation's first steps, and DFT finished it. No distortion of lower symmetry was looked for, except any that an order of spins or orbitals brings, so the crystal may be unstable against one.", "The hull is built from a list of measured and predicted phases of these elements, in the same method. Most of those were relaxed by a learned potential and then loosely by DFT, which in a few left the potential's cell as it was.", "A label such as Cs1 counts that element's sites, in the structure's order.", "The formation energy is relative to bcc Cs, fcc In and black P (measured enthalpies usually start from red P or else from white P, which lies higher).", "Our list of phases has no other structure of this formula, so none was compared.", "The gap in r²SCAN+rVV10 is typically 20 to 30% too narrow, by our tests."], "structure": {"cell": {"a": 7.987, "b": 6.364, "c": 11.021, "beta": 109.7}, "sites": [["Cs", "2e", 0.0294, 0.25, 0.146], ["Cs", "2e", 0.3514, 0.25, 0.9325], ["Cs", "2e", 0.9473, 0.25, 0.5844], ["In", "4f", 0.4841, -0.0005, 0.3415], ["P", "2e", 0.3173, 0.25, 0.465], ["P", "2e", 0.6692, 0.25, 0.2575], ["P", "2e", 0.7308, 0.25, 0.8213]], "relaxed_in": "r²SCAN+rVV10", "before_relaxation": {"source": "a guess, made by putting other elements into another crystal's structure, and relaxing or resizing it with learned potentials", "space_group": "P2_1/m", "cell": {"a": 7.908, "b": 6.534, "c": 11.201, "beta": 110.54}, "sites": [["Cs", "2e", 0.0185, 0.25, 0.1506], ["Cs", "2e", 0.35, 0.25, 0.914], ["Cs", "2e", 0.9316, 0.25, 0.5725], ["In", "4f", 0.4747, 0.0011, 0.3397], ["P", "2e", 0.3217, 0.25, 0.4727], ["P", "2e", 0.6523, 0.25, 0.2535], ["P", "2e", 0.7404, 0.25, 0.8173]]}}, "values": {"formation_energy_eV_per_atom": -0.556, "energy_above_hull_meV_per_atom": 0, "cohesive_energy_eV_per_atom": 2.84, "band_gap_eV": 1.35, "gap_is_direct": false, "least_direct_gap_eV": 1.38, "density_g_per_cm3": 4.54, "volume_Å3_per_atom": 32.96, "magnetic_order": "none", "dimensions_of_bonding": 3, "is_polar": false, "nearest_neighbours_Å": {"In–P": 2.55, "Cs–P": 3.49}, "neighbours": {"Cs1": "5 P (2 at 3.49, 1 at 3.57 and 2 at 3.67 Å) [distorted CsP₅ trigonal bipyramid]", "Cs2": "6 P (2 at 3.63, 2 at 3.78 and 2 at 4.37 Å), 6 Cs at 3.95 to 4.28 Å and 2 In at 4.01 Å [1 more P at 4.69 Å]", "Cs3": "7 P (5 at 3.54 to 3.76 and 2 at 4.35 Å), 5 Cs (2 at 3.92, 1 at 4.10 and 2 at 4.31 Å) and 4 In (2 at 4.09 and 2 at 4.12 Å) [1 more P at 4.75 Å]", "In": "4 P at 2.55 to 2.72 Å and 2 In at 3.18 and 3.19 Å [InP₄ tetrahedron, angles 102 to 118°]", "P1": "4 In (2 at 2.70 and 2 at 2.72 Å) and 4 Cs (1 at 3.49, 1 at 3.62 and 2 at 3.76 Å)", "P2 and P3": "2 In at 2.55 to 2.57 Å (76 to 77° apart) and 7 Cs (5 at 3.49 to 3.78 and 2 at 4.35 to 4.37 Å)"}, "shortest_distances_of_other_pairs_Å": {"Cs–In": 3.89}, "lowest_mixture_of_other_formulas": [{"formula": "CsInP", "space_group": "C2/m", "share_of_atoms": 0.656, "formation_energy_eV_per_atom": -0.536, "structure_is_by_analogy": true}, {"formula": "Cs3InP2", "space_group": "P-1", "share_of_atoms": 0.188, "formation_energy_eV_per_atom": -0.544, "structure_is_from": "the Materials Project"}, {"formula": "Cs2P3", "space_group": "Fmmm", "share_of_atoms": 0.156, "formation_energy_eV_per_atom": -0.621, "structure_is_from": "the Materials Project"}], "energy_above_that_mixture_meV_per_atom": -5}, "notes_on_the_results": {"notes": ["Through its 4 P, In shares edges with 3 In, and corners with 2 In (In–P–In 119°). That count leaves out Cs.", "No moments survive from a start with parallel spins.", "The band gap is indirect, from a point near k = (0.19, 0, −0.01) to the zone-boundary point k = (0.5, 0, 0). At their nearest, the two edges' k-points lie 0.26 Å⁻¹ apart. The least direct gap lies at the zone-boundary point k = (0.5, 0, 0). Here k is in the reciprocal axes of the conventional cell."], "on_the_method": {"known_error": "On compounds with a large volume per atom in our tests, it missed measured formation enthalpies by 0.06 eV per atom and volumes by 1.7% on average. Its competing phases and elements may have used any of our builds. Put on one zero, their energies agreed within 0.13 meV per atom in nine of ten, but about one magnetic run in fifty ended in another state."}}, "run_times": {"relaxation_and_ground_state": ["The learned potential PET-MAD, first guess at the structure, which DFT may not use (16 atoms): 14 s on 4 vCPUs (Intel Xeon).", "r²SCAN+rVV10 single point (16 atoms, 18 k-points, spin-polarised): 28 s on 4 vCPUs (Intel Xeon).", "r²SCAN+rVV10 single point (16 atoms, 72 k-points): 9 s on 16 vCPUs (AMD EPYC).", "r²SCAN+rVV10 relaxation (16 atoms, 18 k-points, 6 steps): 5 s on 16 vCPUs (AMD EPYC).", "r²SCAN+rVV10 single point with band energies, 2 runs (16 atoms, 18 k-points): 3 s (bands at 16 k-points) and 10 s (bands at 56 k-points) on 16 vCPUs (AMD EPYC).", "Together these used 10 vCPU-minutes."]}}